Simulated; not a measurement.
{"formula": "RbHoSe2", "space_group": "R-3m", "property": "surface energy and band edges", "of": {"face": "(1 0 -1 4)", "termination": "Se, with RbHo at 0.22 Å beneath it as cut"}, "method": {"name": "r²SCAN+rVV10 on a slab, with HSE06 for the band edges that are marked so", "program": "our DFT code", "known_error": "In our tests on ten faces, ionisation energies were on average 0.4 eV off in HSE06 and 0.8 in r²SCAN, and up to 1.1 and 1.7 too low (MgO), and seven faces' affinities 0.3 and 0.4 eV off on average, and up to 0.9 and 1.2; the surface energy is untested."}, "notes": ["The cut breaks 5.2 Ho–Se (2.86 Å) and 5.2 Rb–Se (3.40 Å) bonds per nm², for the two new faces together.", "The band edges leave out the 4f levels of Ho, which may really lie in the gap and set the ionisation energy or the affinity.", "The slab is bare and stoichiometric. A learned potential (PET-OMat) chose its cut and starting positions, from which r²SCAN+rVV10 relaxed it, with its middle held. A reconstruction may have been missed.", "The remaining notes are on the crystal's structure and ground state.", "Ho is calculated as trivalent, with its 4f electrons held in the core, so their moment and levels are left out. Its PAW file is pslibrary's, regenerated with an added f projector that was set by agreement with VASP.", "The gap in r²SCAN+rVV10 is usually too narrow, but the 4f levels that are left out, above all Pr's and Tb's, can really lie inside a wide gap, and make the real one narrower still."], "values": {"surface_energy_J_per_m2": 0.47, "ionisation_energy_eV": 4.76, "electron_affinity_eV": 2.51, "ionisation_energy_hse06_eV": 4.99, "electron_affinity_hse06_eV": 2.27, "gap_at_face_eV": 2.25, "tensile_surface_stress_averaged_over_directions_N_per_m": 0.5, "outer_atoms_move_out_from_slab_middle_A": {"Se": 0.02}}, "structure": {"cell": {"a": 4.168, "c": 23.672}, "sites": [["Rb", "3a", 0, 0, 0], ["Ho", "3b", 0, 0, 0.5], ["Se", "6c", 0, 0, 0.2321]], "relaxed_in": "r²SCAN+rVV10", "starting_structure": "a measured one from the Crystallography Open Database", "slab": {"atoms": 28, "thickness_A": 21.6, "surface_cell": {"a": 4.17, "b": 9.24, "gamma": 90.0}}}, "ground_state": {"method": "r²SCAN+rVV10", "program": "our DFT code", "energy_above_hull_meV_per_atom": 0, "magnetic_order_without_4f_moments": "none"}, "run_times": {"this_property": ["The learned potential PET-OMat, first guess at the structure, which DFT may not use (4 atoms): 10 s on 4 vCPUs (AMD EPYC).", "The learned potential PET-OMat, screening and relaxations of candidate slabs, 3 runs (at most 128 atoms): from 27 s (1 face) to 2.4 min (13 faces) on 16 vCPUs (AMD EPYC), summing to 3.4 min.", "Our DFT code, r²SCAN+rVV10 relaxation in a fixed cell, 6 runs (cell with vacuum): from 9 s (16 atoms, 12 k-points, 4 steps) to 36 s (32 atoms, 4 k-points, 6 steps) on 16 vCPUs, summing to 2.0 min.", "Our DFT code, r²SCAN+rVV10 single point, 6 runs (cell with vacuum): from 10 s (20 atoms, 15 k-points) to 76 s (48 atoms, 9 k-points) on 16 vCPUs, summing to 2.6 min.", "Our DFT code, r²SCAN+rVV10 single point, 6 runs: from 12 s (4 atoms, 120 k-points) to 46 s (20 atoms, 6 k-points, cell with vacuum) on 4 vCPUs (Intel Xeon), summing to 2.8 min.", "Our DFT code, r²SCAN+rVV10 single point with band energies, 3 runs (cell with vacuum): from 28 s (24 atoms, 15 k-points, bands at 26 k-points) to 66 s (48 atoms, 9 k-points, bands at 20 k-points) on 16 vCPUs, summing to 2.2 min.", "Our DFT code, r²SCAN+rVV10 single point with band energies, 2 runs (4 atoms, bands at 1 k-point): 6 s (100 k-points) and 6 s (64 k-points) on 4 vCPUs (Intel Xeon).", "Our DFT code, HSE06 single point with band energies (4 atoms, 100 k-points, bands at 1 k-point): 20 s on 16 vCPUs (AMD EPYC).", "Our DFT code, HSE06 single point, 3 runs (cell with vacuum): from 2.1 min (16 atoms, 6 k-points) to 42 min (32 atoms, 4 k-points) on 16 vCPUs (AMD EPYC), summing to 47 min.", "Together these used 16 vCPU-hours.", "These runs were for 3 cuts of its faces together."]}}